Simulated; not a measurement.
{"formula": "Zn5Te4S", "space_group": "Imm2", "property": "point defect", "of": {"defect": "N on Te's site", "site": ["Te", "4d", 0, 0.3048, 0.2916]}, "method": {"name": "r²SCAN+rVV10 supercell at one k-point, searched from several starting structures in PBEsol, corrected for its size, and set against HSE06's band edges", "program": "VASP 6.6.1, with our DFT code for the band edges and the permittivity, and pydefect 0.10.1 for the correction", "known_error": "Twenty-four acceptors' levels were 0.26 eV from measured ones on average, and mostly too deep; formation energies were 0.5 eV off for Schottky and Frenkel pairs, nearly all in halides, and a like calculation of neutral oxygen vacancies was 0.8 eV off."}, "notes": ["Only the nearest neighbours are listed, so longer bonds may be left out.", "The remaining notes are on the crystal's structure and ground state.", "The gap in r²SCAN+rVV10 is typically 20 to 30% too narrow, by our tests.", "With spin–orbit coupling a gap in r²SCAN+rVV10 is usually too narrow, so it needn't be nearer the real one than the gap without."], "caution": "Some of these results are doubtful; see the notes after them.", "structure": {"cell": {"a": 4.204, "b": 21.059, "c": 5.909}, "sites": [["Zn", "2a", 0, 0, 0], ["Zn", "4d", 0, 0.2007, 0.0522], ["Zn", "4d", 0, 0.4113, 0.0535], ["Te", "4d", 0, 0.0953, 0.2894], ["Te", "4d", 0, 0.3048, 0.2916], ["S", "2b", 0, 0.5, 0.2928]], "relaxed_in": "r²SCAN+rVV10", "starting_structure": "a calculated one, made by putting other elements into a structure from the Materials Project or the Crystallography Open Database and relaxing it with the learned potential PET-OMat"}, "values": {"stable_charges": null, "transition_levels": null, "formation_energy_with_fermi_level_at_valence_band_top_eV": null, "formation_energy_with_fermi_level_in_mid_gap_eV": null}, "ground_state": {"method": "r²SCAN+rVV10", "program": "our DFT code", "energy_above_hull_meV_per_atom": 30, "magnetic_order": "none"}, "notes_on_the_results": {"notes": ["Charges from +1 to −1 were calculated, in a supercell of 50 atoms whose images lie 10.3 Å apart. There, at one mean-value k-point, away from Γ, VASP relaxed nine defect structures with PBEsol, and then, with r²SCAN+rVV10, the best at each charge that the defect held. A relaxation stops, often at its first step in the second functional, once it is predicted to gain under 4 meV more in the first or 8 meV in the second, and that gain is counted. One that runs out of steps may have up to 50 meV left. The size correction (after Kumagai and Oba) uses a static permittivity of 10.1 to 10.5 by axis. Of two sites it is on the one that is lowest at a charge of −1, by 0.09 eV in PBEsol. Its other charges were started only there, and on another site its levels may differ.", "The band edges are HSE06's, by our DFT code, 2.0 eV apart. Aligned by the mean electrostatic potential, HSE06's valence-band top lies 0.25 eV below r²SCAN+rVV10's, and its conduction-band bottom 0.24 eV above r²SCAN+rVV10's, whose gap is 1.47 eV with the supercell's settings. These values leave out spin–orbit coupling, which narrows the ground state's gap by 0.16 eV. Unless it is said below, a deep level stays put while those edges move, so its depth changes by that edge's shift.", "The defect's levels aren't settled, since at a charge of +1 the whole cell rearranged. Started from the same rearrangement, the perfect supercell gains nothing that matters in PBEsol, so the rearrangement is the defect's own, and reaches too far for this cell.", "The study goes on without counting those runs of the defect, so none of the numbers below is settled. That leaves no calculated state at a charge of +1, though one there may be stable. It may lie far lower, so any formation energy below may be far too high, and any charge beyond those that were calculated is a guess. As the Fermi level rises through the gap, the defect's charge goes from 0 to −1. (0/−1) is shallow: no deeper state of its hole was found, and a hydrogen-like model with a calculated band mass of 0.38 free-electron masses binds it by roughly 0.049 eV.", "At a charge of −1, it has 4 Zn at 1.98 Å, where Te had 4 Zn at 2.61 to 2.65 Å.", "Formation energy, not settled: 1.43 eV with the Fermi level in mid-gap (2.36 eV at the valence-band top and 0.45 eV at the conduction-band bottom), under the conditions of growth that favour the defect most, with chemical potentials, counted from the elements at 0 K, of −1.03 eV for N and −1.07 eV for Te, in equilibrium with N₂ gas at 1000 K and 1 bar, elemental Zn and solid ZnTe from the Materials Project. These energies put the crystal 30 meV per atom above its competing phases of other formulas, which is within the functional's error, so it is taken as level with them, which narrows the chemical potentials' range or fixes them.", "At a charge of +1 at least one starting structure didn't settle, or rearranged the whole cell, and is left out.", "These further numbers aren't settled. A state at a charge of +1 isn't counted, since the whole cell rearranged. If it is counted, then by r²SCAN+rVV10's own states, at +1 and −1, the uncounted state at a charge of +1 misses being stable by 1.77 eV."]}, "run_times": {"this_property": ["Our DFT code, r²SCAN single point, 2 runs (10 atoms): 11 s (40 k-points) and 23 s (200 k-points) on 4 vCPUs (AMD EPYC).", "Our DFT code, r²SCAN single point with band energies, 3 runs (10 atoms): from 10 s (40 k-points, bands at 8 k-points) to 23 s (40 k-points, bands at 60 k-points) on 4 vCPUs, summing to 46 s.", "Our DFT code, HSE06 single point with band energies (10 atoms, 48 k-points, bands at 1 k-point): 91 s on 16 vCPUs (AMD EPYC).", "Our DFT code, r²SCAN DFPT Γ-point phonons, permittivity and Born charges with their ground state (10 atoms, 64 k-points, 432-point k-mesh for the density and further k-points of its own for the field's response): 7.2 min on 4 vCPUs (Intel Xeon Platinum 8488C).", "pydefect, finite-size charge corrections, 9 runs: 2 s each on 4 vCPUs, summing to 18 s.", "Its runs, timed or not, include those on the perfect crystal, and any on an element, but not those behind its hull of competing phases."]}}